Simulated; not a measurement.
{"formula": "K2MnSnI6", "space_group": "R-3", "property": "effective masses", "method": {"name": "r²SCAN+U+rVV10 without spin–orbit coupling or phonons, as the bare bands' conductivity masses, averaged over each edge's carriers at 300 K", "program": "The DFT code and BoltzTraP2 26.3.1", "known_error": "We have no test on magnets, whose masses depend strongly on the functional and the U."}, "notes": ["A carrier's mass is the harmonic mean over directions.", "The distance to the next band is the least at one k-point, among the states within 0.1 eV of the edge.", "The masses are averaged over magnetic domains.", "Spin–orbit coupling on its heavy atoms can change the masses markedly.", "The moments are held in their order, which a real crystal may have lost at 300 K. Another order, even of nearly the same energy, can halve or double a heavy mass.", "These masses can depend strongly on the U, and with the same U two codes differed by a quarter in one of our tests. Real carriers in such a crystal may hop as small polarons, which are left out.", "The remaining notes are on the crystal's structure and ground state.", "In our tests on five chlorides and bromides, the gap in r²SCAN with a U was up to 1.5 eV too narrow.", "r²SCAN+U+rVV10 can choose the wrong magnetic order, or give one to a crystal that really has none."], "values": {"electron_mass_mₑ": 0.64, "electron_masses_by_direction_mₑ": {"in the ab plane": 0.68, "along c": 0.58}, "electron_density_of_states_mass_mₑ": 0.95, "effective_density_of_conduction_states_at_300_K_per_cm3": 2.3e+19, "distance_to_the_next_conduction_band_of_its_spin_eV": 0.4, "hole_mass_mₑ": 2.1, "hole_masses_by_direction_mₑ": {"in the ab plane": 2.3, "along c": 1.8}, "hole_density_of_states_mass_mₑ": 2.5, "effective_density_of_valence_states_at_300_K_per_cm3": 9.6e+19, "distance_to_the_next_valence_band_of_its_spin_eV": 0.12}, "structure": {"cell": {"a": 8.34, "c": 20.084}, "sites": [["K", "6c", 0, 0, 0.2196], ["Mn", "3a", 0, 0, 0], ["Sn", "3b", 0, 0, 0.5], ["I", "18f", 0.0167, 0.4155, 0.748]], "relaxed_in": "r²SCAN+U+rVV10 (U = 1.7 eV on Mn)", "starting_structure": "a calculated one from the Alexandria database"}, "ground_state": {"method": "r²SCAN+U+rVV10", "program": "dft", "energy_above_hull_meV_per_atom": 48, "magnetic_order": "antiferromagnetic"}, "notes_on_the_results": {"notes": ["The magnetic cell is twice as large as the crystal's primitive cell. That folds the bands, so the next band can be the same one, brought from another wavevector."]}, "run_times": {"this_property": ["r²SCAN+U+rVV10 single point with band energies, 5 runs (20 atoms, 64 k-points, spin-polarised): from 32 s (bands at 38 k-points) to 8.1 min (bands at 320 k-points) on 16 vCPUs, summing to 25 min.", "BoltzTraP2, band interpolation and Boltzmann transport (20 atoms, 8 bands, 532 irreducible k-points): 4 s on 4 vCPUs (Intel Xeon).", "Together these used 6.7 vCPU-hours."]}}